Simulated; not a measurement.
{"material": "Ta₅B₆ on ZnO(10-10)", "family": "contacts to zinc oxide and gallium oxide", "design": {"semiconductor": "ZnO", "face": "(10-10)", "contact": "Ta5B6"}, "name": "Ta₅B₆ on ZnO(10-10)", "semiconductor": "ZnO", "semiconductor_face": "(10-10)", "contact": "Ta5B6", "contact_structure": "relaxed from COD 1511648", "contact_space_group": "Cmmm", "spin": "none, so any magnetic order is left out", "terminating_element": null, "segregated_element": null, "method": "Periodic cells of alternating semiconductor and contact, each with two interfaces and its own orientation of the contact, which takes the strain. The learned potential PET-MAD chose each cell's endings and arrangement. Our DFT code then relaxed all but the semiconductor's middle in r²SCAN (PAW, 480 eV). A barrier joins r²SCAN's Fermi level to the bulk's HSE06 band edges through the electrostatic potential in that middle, with spin–orbit coupling in the valence edge. It and the interface energy are means of the cell's two interfaces. The interface energy is against the bulk semiconductor and the strained contact, whose strain energy is the learned potential's, at the chemical potentials given, which are in the middle of any range that is left free, and against the pure element for any added atoms. That with no reservoir has each cell at the potentials that favour it least, of those that the two crystals allow. A relaxation has settled once its forces are under 0.12 eV/Å and the next step promises under 0.03 eV, or once they are under 0.35 eV/Å and two steps have gained under 0.03 eV.", "check_against_measurements": {"summary": "This method failed its comparison with measurements on such contacts. Against published electron barriers of 28 contacts on ZnO and β-Ga₂O₃, it was 0.57 eV off (root mean square), and 0.28 eV too low on average. The difference between two contacts was 0.75 eV off, which is worse than the 0.25 eV of predicting none, as it makes barriers vary with the metal far more than measured ones do. Compounds and interface energies are unchecked. That comparison came before the search was made to favour stoichiometric faces, and a rerun of most of its cases was still worse than predicting none. The calculated gaps of ZnO and β-Ga₂O₃ are only 2.50 and 4.19 eV, against a measured 3.35 (as quoted in Allen's thesis, University of Canterbury, 2008) and 4.88 (as quoted by Mock et al., Physical Review B 96, 245205, 2017), so hole barriers are probably too low. So these values are this method's, and aren't known to be a real contact's.", "properties": {}}, "notes": ["with one cell, the barrier is that of the arrangement found, and another search could give a different one", "every interface is clean and at 0 K; the search lets the outer 3 to 4 Å of each crystal mix, which for a reactive metal can take up most or all of the contact, as that may be only 11 Å thick", "the search is short and can miss the lowest arrangement, and the barriers have no image lowering or band bending", "the k-mesh is shifted to leave out the zone's centre, so states at a band's very edge aren't sampled; a negative barrier means that the Fermi level lies in the band, and its size is rough", "VASP supplied the band edges' small steps from the k-mesh to the true extrema, and the spin–orbit shift", "in choosing the cells, any more or less O than a stoichiometric face has was priced at whichever end of the semiconductor's range of chemical potentials favours it least"], "caution": "Some of these results are doubtful; see the notes after them.", "electron_barrier_eV": 0.02, "hole_barrier_eV": 2.48, "hse06_band_gap_eV": 2.5, "interface_energy_J_per_m2": 1.96, "interface_energy_with_no_reservoir_J_per_m2": 2.62, "values_are": "means over the cells", "cells_without_a_result": 0, "barrier_standard_error_eV": 0.27, "barrier_standard_error_is": "from the 0.27 eV by which such a contact's cells usually scatter", "chemical_potentials_against_the_elements_eV": {"Zn": -1.64, "O": -1.64, "Ta": -0.93, "B": -0.78}, "cells": [{"contact_face": "(010)", "contact_strains_percent": [6.0, 3.0], "area_angstrom2": 67.7, "formula": "B36O64Ta36Zn64", "electron_barrier_eV": 0.02, "hole_barrier_eV": 2.48, "interface_energy_J_per_m2": 1.96, "k_mesh": [4, 4, 1], "largest_force_eV_per_angstrom": 0.113, "relaxation_settled": true, "thickest_mixed_layer_angstrom": 0.0, "contact_atoms": 72, "contact_atoms_over_3.6_angstrom_from_the_semiconductors": 43, "structure_from_the_learned_potential": {"lattice_angstrom": [[6.478, 0.0, 0.0], [0.0, 10.451, 0.0], [3.24, 4.393, 35.46]], "species": ["Ta", "Ta", "Ta", "Ta", "Ta", "Ta", "B", "B", "B", "B", "B", "B", "B", "B", "B", "B", "B", "B", "Ta", "Ta", "Ta", "Ta", "Ta", "Ta", "O", "O", "Zn", "Zn", "Zn", "Zn", "O", "O", "Zn", "Zn", "O", "O", "O", "O", "Zn", "Zn", "O", "O", "Zn", "Zn", "Zn", "Zn", "O", "O", "Zn", "Zn", "O", "O", "O", "O", "Zn", "Zn", "O", "O", "O", "O", "Zn", "Zn", "Zn", "Zn", "Zn", "O", "Zn", "O", "Zn", "O", "Zn", "O", "Zn", "O", "Zn", "O", "Zn", "O", "Zn", "O", "Zn", "O", "Zn", "O", "Zn", "O", "Zn", "O", "Zn", "O", "Zn", "O", "Zn", "O", "Zn", "O", "Zn", "O", "Zn", "O", "Zn", "O", "Zn", "O", "Zn", "O", "Zn", "O", "Zn", "O", "Zn", "O", "Zn", "O", "Zn", "O", "Zn", "O", "Zn", "O", "Zn", "O", "Zn", "O", "Zn", "O", "Zn", "O", "Zn", "Zn", "O", "O", "Zn", "Zn", "O", "O", "Zn", "Zn", "O", "O", "O", "O", "Zn", "Zn", "O", "O", "Zn", "Zn", "Zn", "Zn", "O", "O", "Ta", "Ta", "Ta", "Ta", "Ta", "Ta", "B", "B", "B", "B", "B", "B", "B", "B", "B", "B", "B", "B", "Ta", "Ta", "Ta", "Ta", "Ta", "Ta", "Ta", "Ta", "Ta", "Ta", "Ta", "Ta", "B", "B", "B", "B", "B", "B", "B", "B", "B", "B", "B", "B", "Ta", "Ta", "Ta", "Ta", "Ta", "Ta"], "cartesian_positions_angstrom": [[1.452, 8.834, -16.115], [4.691, 8.834, -16.115], [1.452, 1.989, -16.082], [4.69, 1.989, -16.082], [4.698, 5.413, -16.05], [1.459, 5.413, -16.049], [3.066, 0.181, -15.514], [6.305, 0.18, -15.513], [3.076, 7.145, -15.333], [6.315, 7.145, -15.332], [6.314, 3.678, -15.291], [3.075, 3.678, -15.29], [1.44, 0.173, -14.589], [4.679, 0.174, -14.589], [4.697, 7.189, -14.388], [1.458, 7.189, -14.387], [1.456, 3.656, -14.355], [4.697, 3.657, -14.355], [3.07, 9.119, -13.654], [6.309, 9.124, -13.65], [6.309, 1.642, -13.609], [3.07, 1.635, -13.605], [3.088, 5.45, -13.501], [6.327, 5.445, -13.5], [3.03, 0.117, -12.188], [6.268, 0.118, -12.189], [1.481, 7.559, -12.085], [4.711, 7.559, -12.085], [1.48, 3.212, -12.07], [4.699, 3.211, -12.07], [1.481, 5.486, -12.008], [4.723, 5.486, -12.008], [1.693, 10.396, -10.538], [4.932, 10.397, -10.538], [4.819, 8.38, -10.318], [1.58, 8.38, -10.317], [4.839, 3.241, -10.14], [1.6, 3.241, -10.138], [4.826, 5.196, -9.981], [1.586, 5.197, -9.981], [3.321, 0.534, -9.463], [0.082, 0.534, -9.463], [6.438, 7.879, -9.311], [3.2, 7.878, -9.311], [6.459, 2.486, -9.302], [3.22, 2.486, -9.301], [3.204, 5.892, -9.23], [6.442, 5.892, -9.228], [3.263, 10.448, -7.536], [0.024, 10.449, -7.536], [3.23, 8.471, -7.465], [6.469, 8.471, -7.465], [6.472, 3.212, -7.469], [3.233, 3.213, -7.468], [3.226, 5.188, -7.359], [6.464, 5.187, -7.358], [1.642, 0.61, -6.586], [4.88, 0.61, -6.585], [4.845, 5.86, -6.504], [1.606, 5.86, -6.504], [4.85, 7.846, -6.523], [1.611, 7.846, -6.523], [1.614, 2.585, -6.524], [4.853, 2.584, -6.523], [4.859, 0.011, -4.682], [4.857, 8.481, -4.671], [4.858, 5.222, -4.632], [4.858, 3.245, -4.678], [1.62, 0.011, -4.682], [1.619, 8.481, -4.671], [1.619, 5.222, -4.632], [1.619, 3.245, -4.678], [3.239, 7.846, -3.74], [3.239, 5.866, -3.74], [3.239, 2.62, -3.74], [3.239, 0.64, -3.74], [6.478, 7.846, -3.74], [6.478, 5.866, -3.74], [6.478, 2.62, -3.74], [6.478, 0.64, -3.74], [6.478, 0.008, -1.87], [6.478, 8.479, -1.87], [6.478, 5.233, -1.87], [6.478, 3.253, -1.87], [3.239, 0.008, -1.87], [3.239, 8.479, -1.87], [3.239, 5.233, -1.87], [3.239, 3.253, -1.87], [4.858, 7.846, -0.935], [4.858, 5.866, -0.935], [4.858, 2.62, -0.935], [4.858, 0.64, -0.935], [1.619, 7.846, -0.935], [1.619, 5.866, -0.935], [1.619, 2.62, -0.935], [1.619, 0.64, -0.935], [1.619, 0.008, 0.935], [1.619, 8.479, 0.935], [1.619, 5.233, 0.935], [1.619, 3.253, 0.935], [4.858, 0.008, 0.935], [4.858, 8.479, 0.935], [4.858, 5.233, 0.935], [4.858, 3.253, 0.935], [6.478, 7.846, 1.87], [6.478, 5.866, 1.87], [6.478, 2.62, 1.87], [6.478, 0.64, 1.87], [3.239, 7.846, 1.87], [3.239, 5.866, 1.87], [3.239, 2.62, 1.87], [3.239, 0.64, 1.87], [3.239, 0.008, 3.74], [3.239, 8.479, 3.74], [3.239, 5.233, 3.74], [3.239, 3.253, 3.74], [6.478, 0.008, 3.74], [6.478, 8.479, 3.74], [6.478, 5.233, 3.74], [6.478, 3.253, 3.74], [1.625, 7.87, 4.709], [1.616, 5.885, 4.662], [1.619, 2.59, 4.596], [1.617, 0.62, 4.685], [4.864, 7.87, 4.709], [4.855, 5.885, 4.662], [4.858, 2.59, 4.596], [4.856, 0.62, 4.685], [1.602, 10.35, 6.521], [4.84, 10.35, 6.52], [1.592, 3.316, 6.451], [4.831, 3.316, 6.45], [1.584, 5.305, 6.51], [4.823, 5.305, 6.511], [4.94, 8.396, 6.647], [1.701, 8.396, 6.648], [6.453, 2.62, 7.202], [3.214, 2.62, 7.202], [3.219, 0.663, 7.35], [6.458, 0.663, 7.35], [6.441, 5.802, 7.514], [3.202, 5.802, 7.515], [3.317, 7.814, 7.734], [0.078, 7.815, 7.734], [6.341, 2.909, 9.225], [3.103, 2.909, 9.225], [6.328, 0.628, 9.282], [3.093, 0.628, 9.282], [6.337, 4.989, 9.286], [3.089, 4.989, 9.286], [1.408, 7.99, 9.394], [4.647, 7.989, 9.394], [1.47, 2.875, 10.71], [4.709, 2.877, 10.71], [1.449, 9.505, 10.812], [4.688, 9.505, 10.812], [4.688, 6.54, 10.86], [1.449, 6.54, 10.86], [3.078, 1.073, 11.564], [6.317, 1.073, 11.564], [3.078, 4.61, 11.6], [6.316, 4.61, 11.6], [3.06, 8.047, 11.797], [6.298, 8.047, 11.797], [4.696, 1.097, 12.5], [1.457, 1.097, 12.5], [1.457, 4.568, 12.54], [4.696, 4.568, 12.541], [4.687, 8.054, 12.723], [1.448, 8.055, 12.724], [3.081, 2.829, 13.256], [6.32, 2.829, 13.256], [3.073, 9.859, 13.296], [6.312, 9.859, 13.296], [3.074, 6.26, 13.324], [6.313, 6.26, 13.324], [4.695, 1.1, 15.096], [4.692, 8.068, 15.146], [4.694, 4.564, 15.105], [1.456, 1.1, 15.096], [1.453, 8.068, 15.146], [1.456, 4.564, 15.105], [6.314, 2.824, 15.79], [6.312, 9.805, 15.817], [6.312, 6.326, 15.822], [3.075, 2.825, 15.791], [3.073, 9.805, 15.817], [3.073, 6.326, 15.822], [4.693, 2.828, 16.84], [4.694, 9.812, 16.87], [4.692, 6.316, 16.867], [1.455, 2.828, 16.84], [1.455, 9.812, 16.87], [1.454, 6.316, 16.867], [6.315, 1.081, 17.555], [6.314, 8.077, 17.577], [6.314, 4.572, 17.528], [3.076, 1.081, 17.555], [3.076, 8.077, 17.577], [3.075, 4.572, 17.528]]}, "structure_relaxed_in_r2scan": {"lattice_angstrom": [[6.478, 0.0, 0.0], [0.0, 10.451, 0.0], [3.214, 4.387, 35.519]], "species": ["Ta", "Ta", "Ta", "Ta", "Ta", "Ta", "B", "B", "B", "B", "B", "B", "B", "B", "B", "B", "B", "B", "Ta", "Ta", "Ta", "Ta", "Ta", "Ta", "O", "O", "Zn", "Zn", "Zn", "Zn", "O", "O", "Zn", "Zn", "O", "O", "O", "O", "Zn", "Zn", "O", "O", "Zn", "Zn", "Zn", "Zn", "O", "O", "Zn", "Zn", "O", "O", "O", "O", "Zn", "Zn", "O", "O", "O", "O", "Zn", "Zn", "Zn", "Zn", "Zn", "O", "Zn", "O", "Zn", "O", "Zn", "O", "Zn", "O", "Zn", "O", "Zn", "O", "Zn", "O", "Zn", "O", "Zn", "O", "Zn", "O", "Zn", "O", "Zn", "O", "Zn", "O", "Zn", "O", "Zn", "O", "Zn", "O", "Zn", "O", "Zn", "O", "Zn", "O", "Zn", "O", "Zn", "O", "Zn", "O", "Zn", "O", "Zn", "O", "Zn", "O", "Zn", "O", "Zn", "O", "Zn", "O", "Zn", "O", "Zn", "O", "Zn", "O", "Zn", "Zn", "O", "O", "Zn", "Zn", "O", "O", "Zn", "Zn", "O", "O", "O", "O", "Zn", "Zn", "O", "O", "Zn", "Zn", "Zn", "Zn", "O", "O", "Ta", "Ta", "Ta", "Ta", "Ta", "Ta", "B", "B", "B", "B", "B", "B", "B", "B", "B", "B", "B", "B", "Ta", "Ta", "Ta", "Ta", "Ta", "Ta", "Ta", "Ta", "Ta", "Ta", "Ta", "Ta", "B", "B", "B", "B", "B", "B", "B", "B", "B", "B", "B", "B", "Ta", "Ta", "Ta", "Ta", "Ta", "Ta"], "cartesian_positions_angstrom": [[1.548, 8.874, -16.138], [4.787, 8.873, -16.137], [1.55, 2.01, -16.115], [4.781, 2.005, -16.111], [4.791, 5.443, -16.09], [1.547, 5.446, -16.085], [3.167, 0.237, -15.515], [6.405, 0.19, -15.51], [3.167, 7.188, -15.378], [6.407, 7.188, -15.349], [6.406, 3.695, -15.364], [3.167, 3.689, -15.34], [1.534, 0.208, -14.581], [4.796, 0.206, -14.578], [4.788, 7.203, -14.42], [1.547, 7.202, -14.423], [1.547, 3.698, -14.411], [4.788, 3.703, -14.41], [3.164, 9.071, -13.757], [6.41, 9.229, -13.59], [6.406, 1.806, -13.716], [3.164, 1.586, -13.547], [3.171, 5.451, -13.524], [6.406, 5.379, -13.515], [3.153, 0.173, -12.117], [6.395, 0.009, -12.104], [1.761, 7.573, -12.057], [4.587, 7.573, -12.06], [1.474, 3.188, -12.047], [4.872, 3.184, -12.042], [1.531, 5.489, -12.059], [4.815, 5.49, -12.056], [1.619, 10.424, -10.594], [4.839, 10.422, -10.586], [4.83, 8.402, -10.305], [1.58, 8.408, -10.298], [4.826, 3.285, -10.1], [1.598, 3.283, -10.106], [4.828, 5.228, -10.013], [1.588, 5.226, -10.015], [3.24, 0.548, -9.441], [0.001, 0.56, -9.459], [6.444, 7.915, -9.319], [3.206, 7.931, -9.305], [6.451, 2.508, -9.3], [3.211, 2.5, -9.304], [3.206, 5.932, -9.254], [6.447, 5.922, -9.246], [3.234, 10.47, -7.542], [-0.004, 10.469, -7.561], [3.225, 8.49, -7.443], [6.463, 8.489, -7.452], [6.464, 3.233, -7.447], [3.224, 3.233, -7.449], [3.222, 5.206, -7.396], [6.461, 5.205, -7.39], [1.611, 0.623, -6.576], [4.856, 0.624, -6.576], [4.84, 5.87, -6.511], [1.604, 5.871, -6.51], [4.847, 7.856, -6.526], [1.602, 7.857, -6.527], [1.606, 2.597, -6.525], [4.844, 2.598, -6.527], [4.859, 0.014, -4.692], [4.858, 8.483, -4.662], [4.858, 5.227, -4.648], [4.857, 3.25, -4.667], [1.619, 0.013, -4.691], [1.618, 8.483, -4.663], [1.619, 5.227, -4.648], [1.619, 3.25, -4.666], [3.239, 7.846, -3.74], [3.239, 5.866, -3.74], [3.239, 2.62, -3.74], [3.239, 0.64, -3.74], [6.478, 7.846, -3.74], [6.478, 5.866, -3.74], [6.478, 2.62, -3.74], [6.478, 0.64, -3.74], [6.478, 0.008, -1.87], [6.478, 8.479, -1.87], [6.478, 5.233, -1.87], [6.478, 3.253, -1.87], [3.239, 0.008, -1.87], [3.239, 8.479, -1.87], [3.239, 5.233, -1.87], [3.239, 3.253, -1.87], [4.858, 7.846, -0.935], [4.858, 5.866, -0.935], [4.858, 2.62, -0.935], [4.858, 0.64, -0.935], [1.619, 7.846, -0.935], [1.619, 5.866, -0.935], [1.619, 2.62, -0.935], [1.619, 0.64, -0.935], [1.619, 0.008, 0.935], [1.619, 8.479, 0.935], [1.619, 5.233, 0.935], [1.619, 3.253, 0.935], [4.858, 0.008, 0.935], [4.858, 8.479, 0.935], [4.858, 5.233, 0.935], [4.858, 3.253, 0.935], [6.478, 7.846, 1.87], [6.478, 5.866, 1.87], [6.478, 2.62, 1.87], [6.478, 0.64, 1.87], [3.239, 7.846, 1.87], [3.239, 5.866, 1.87], [3.239, 2.62, 1.87], [3.239, 0.64, 1.87], [3.239, 0.008, 3.74], [3.239, 8.479, 3.74], [3.239, 5.233, 3.74], [3.239, 3.253, 3.74], [6.478, 0.008, 3.74], [6.478, 8.479, 3.74], [6.478, 5.233, 3.74], [6.478, 3.253, 3.74], [1.621, 7.874, 4.718], [1.618, 5.889, 4.646], [1.619, 2.596, 4.624], [1.618, 0.628, 4.664], [4.86, 7.873, 4.732], [4.856, 5.887, 4.65], [4.857, 2.595, 4.619], [4.856, 0.628, 4.662], [1.598, 10.343, 6.516], [4.835, 10.348, 6.514], [1.592, 3.336, 6.471], [4.832, 3.328, 6.462], [1.588, 5.337, 6.509], [4.826, 5.324, 6.52], [4.872, 8.402, 6.643], [1.633, 8.392, 6.629], [6.45, 2.627, 7.225], [3.215, 2.627, 7.224], [3.212, 0.683, 7.306], [6.46, 0.684, 7.305], [6.439, 5.81, 7.505], [3.213, 5.802, 7.509], [3.226, 7.823, 7.782], [0.009, 7.828, 7.792], [6.37, 2.901, 9.26], [3.181, 2.895, 9.262], [6.331, 0.582, 9.243], [3.212, 0.588, 9.252], [6.62, 4.976, 9.259], [2.939, 4.978, 9.259], [1.515, 8.022, 9.32], [4.751, 7.868, 9.298], [1.531, 2.86, 10.723], [4.771, 2.771, 10.712], [1.521, 9.47, 10.769], [4.775, 9.684, 10.92], [4.763, 6.644, 10.791], [1.53, 6.518, 10.936], [3.149, 1.111, 11.616], [6.389, 1.113, 11.613], [3.151, 4.622, 11.615], [6.386, 4.628, 11.611], [3.16, 8.086, 11.78], [6.37, 8.078, 11.78], [4.765, 1.112, 12.572], [1.529, 1.104, 12.547], [1.528, 4.615, 12.558], [4.767, 4.611, 12.533], [4.763, 8.06, 12.71], [1.527, 8.095, 12.718], [3.148, 2.863, 13.285], [6.385, 2.861, 13.281], [3.14, 9.876, 13.318], [6.389, 9.874, 13.318], [3.146, 6.292, 13.338], [6.382, 6.292, 13.341], [4.763, 1.13, 15.135], [4.765, 8.101, 15.172], [4.763, 4.581, 15.128], [1.526, 1.138, 15.136], [1.524, 8.073, 15.169], [1.524, 4.579, 15.123], [6.384, 2.851, 15.821], [6.384, 9.833, 15.84], [6.383, 6.343, 15.845], [3.142, 2.854, 15.83], [3.142, 9.832, 15.842], [3.146, 6.348, 15.838], [4.76, 2.853, 16.87], [4.762, 9.832, 16.892], [4.762, 6.343, 16.884], [1.525, 2.855, 16.871], [1.523, 9.829, 16.886], [1.522, 6.341, 16.891], [6.383, 1.096, 17.578], [6.381, 8.108, 17.595], [6.38, 4.586, 17.551], [3.142, 1.098, 17.574], [3.143, 8.106, 17.596], [3.142, 4.616, 17.549]]}}], "notes_on_the_results": {"notes": ["at electron barriers under 0.37 eV the Fermi level is inside r²SCAN's own conduction band, whose electrons may hold the barrier up", "the search could add or remove atoms at the chemical potentials given, as if from a reservoir, and the interface energy includes what that gained; had the two crystals been their only source, with pure elements left over, the same cells would give 2.62 J/m², or less if those elements reacted in turn"]}, "run_times": ["structure search with the learned potential PET-MAD (200 atoms): 1,189 s on 16 vCPUs (AMD EPYC).", "r²SCAN relaxation in our DFT code (200 atoms): 704 s on 16 vCPUs (AMD EPYC).", "r²SCAN single point in our DFT code (200 atoms): 1,826 s on 16 vCPUs (Intel Xeon)."]}